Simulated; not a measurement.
{"formula": "Ca2GeSi", "space_group": "Amm2", "property": "Bader charges", "method": {"name": "r²SCAN, with Bader's analysis of the density", "program": "our DFT code", "known_error": "In our tests on over 100 crystals, our DFT code's and VASP's mean charges of an element differed by 0.01 e in the median, and by about 0.3 e at most, in perchlorates, where our DFT code's match a calculation with all the electrons."}, "notes": ["A Bader charge is not an oxidation state: in a salt it's usually smaller, and in an alloy it also counts how the atoms share the space.", "Our own script averages the atoms' charges, and gives any maximum of the density on a bond between two like atoms of a non-metal or metalloid to those atoms.", "Electrons between the atoms, as in an electride, count as an atom's unless the density has a maximum there."], "structure": {"cell": {"a": 3.953, "b": 4.554, "c": 10.729}, "sites": [["Ca", "2a", 0, 0, 0], ["Ca", "2b", 0.5, 0, 0.2746], ["Ge", "2a", 0, 0, 0.7093], ["Si", "2b", 0.5, 0, 0.565]], "relaxed_in": "r²SCAN", "starting_structure": "a calculated one from the Open Quantum Materials Database"}, "values": {"mean_charges_e": {"Ca": 1.34, "Ge": -1.42, "Si": -1.26}, "mean_basin_volumes_Å3": {"Ca": 15.1, "Ge": 33.6, "Si": 32.8}}, "ground_state": {"method": "r²SCAN", "program": "our DFT code", "energy_above_hull_meV_per_atom": 6, "magnetic_order": "none"}, "run_times": {"this_property": ["Our DFT code, r²SCAN single point with Bader charges (4 atoms, 2,400 k-points): 36 s on 4 vCPUs (AMD EPYC)."]}}